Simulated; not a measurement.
{"material": "amorphous Ge₂₃P₇Se₃₉S₃₁", "nominal_atomic_percent": {"Ge": 23.0, "P": 7.0, "S": 31.0, "Se": 39.0}, "how_its_cells_were_made": "A learned potential (a NEP) cooled 6 melts of about 100 atoms (starting temperature 1200 K) at 0.7 K/ps, under 0.3 GPa, and another, PET-MAD, annealed them. VASP, in r²SCAN+rVV10 without spin, then relaxed each glass's atoms and volume at 0 K. The melts were cooled under a load, which was chosen to bring six trial glasses near their measured densities. So fast a quench leaves more disorder than a real glass has, and the composition may really crystallise or unmix.", "cell": "Number 3 of 6. One cell's values scatter about the glass's.", "atoms_in_the_cell": {"Ge": 23, "P": 6, "S": 31, "Se": 39}, "structure": {"method": "A learned potential's quench, last relaxed in r²SCAN+rVV10 by our DFT code.", "cubic_cell_side_angstrom": 14.251, "positions_angstrom": {"Ge": [[9.1, 2.71, 13.94], [14.23, 12.34, 3.41], [5.94, 1.65, 1.16], [7.34, 13.12, 13.28], [3.1, 12.92, 4.48], [10.17, 9.94, 5.5], [7.28, 10.02, 7.82], [5.88, 8.13, 13.39], [6.19, 4.85, 2.76], [8.7, 6.27, 0.81], [2.72, 9.13, 13.61], [3.29, 1.36, 7.11], [11.42, 2.97, 5.14], [6.44, 2.22, 8.61], [4.33, 10.7, 6.07], [9.1, 3.74, 6.97], [13.56, 1.47, 3.73], [1.34, 3.71, 8.98], [11.6, 10.71, 8.56], [3.25, 3.81, 1.81], [9.7, 2.62, 10.13], [0.21, 10.31, 9.22], [1.34, 11.36, 12.32]], "P": [[12.61, 13.25, 11.51], [13.95, 3.81, 1.54], [9.43, 14.16, 12.7], [12.42, 9.74, 2.88], [3.98, 2.13, 10.66], [11.15, 11.59, 2.92]], "S": [[2.33, 11.72, 6.21], [13.1, 9.24, 1.15], [0.67, 9.24, 12.72], [11.07, 11.98, 5.0], [6.78, 2.68, 2.99], [11.39, 1.72, 3.28], [9.45, 11.48, 2.02], [5.69, 3.36, 10.39], [3.21, 8.47, 1.45], [12.54, 12.84, 1.99], [9.99, 0.76, 0.32], [1.99, 12.55, 2.53], [9.87, 3.66, 12.09], [1.49, 4.77, 0.84], [10.01, 12.26, 8.61], [5.06, 11.85, 4.28], [5.33, 11.1, 8.02], [0.41, 1.78, 1.8], [13.95, 10.25, 4.24], [14.07, 5.06, 7.93], [3.68, 1.69, 1.2], [13.45, 11.45, 7.58], [5.13, 0.49, 8.08], [4.84, 5.49, 4.43], [14.01, 13.91, 4.97], [10.3, 7.81, 0.58], [12.34, 1.08, 11.77], [8.24, 1.1, 9.34], [3.07, 3.55, 7.5], [3.25, 11.3, 13.45], [7.84, 10.89, 13.44]], "Se": [[1.88, 11.74, 10.06], [14.2, 13.07, 13.18], [10.3, 1.69, 6.79], [13.79, 3.22, 5.31], [1.86, 4.98, 10.92], [4.16, 0.38, 12.23], [13.85, 6.71, 9.35], [5.9, 13.33, 11.35], [13.15, 5.95, 13.27], [8.54, 10.97, 9.67], [7.37, 6.28, 13.09], [7.01, 7.64, 8.05], [1.28, 0.33, 7.8], [12.54, 9.87, 10.58], [9.79, 4.23, 1.32], [1.34, 8.26, 8.81], [6.39, 13.57, 1.19], [10.73, 12.31, 12.58], [10.84, 8.78, 7.44], [3.35, 1.03, 4.72], [7.66, 6.7, 2.9], [11.82, 1.62, 9.66], [2.9, 3.31, 12.27], [4.91, 5.13, 0.82], [9.48, 4.73, 9.06], [5.26, 9.22, 1.23], [4.35, 8.39, 5.54], [6.77, 3.56, 6.69], [12.99, 3.63, 13.7], [3.18, 4.06, 4.21], [6.46, 9.94, 11.97], [3.89, 7.56, 12.27], [10.93, 8.35, 3.86], [6.83, 2.48, 13.38], [4.7, 7.58, 7.71], [7.91, 10.57, 5.6], [10.12, 4.93, 5.2], [0.84, 1.5, 9.75], [11.08, 6.97, 12.93]]}}, "density": {"method": "The volume that VASP's r²SCAN+rVV10 gave after the learned potential's quench.", "known_error": "It was about 4% under the measured density in 32 chalcogenide glasses and films.", "g_per_cm3": 3.4}, "thermal_conductivity": {"method": "Calculated by the harmonic theory of Allen and Feldman, in r²SCAN+rVV10 without spin, by our plane-wave PAW DFT code. That relaxed the cell's atoms again at its volume, to 0.003 eV/Å, and found its force constants by perturbation theory, at 300 eV and Γ. They were interpolated to 4×4×4 wavevectors, with the long-ranged forces of the Born charges. A mode's diffusivity sums its couplings to the others by the heat flux, and we gave that sum's delta function a Gaussian's standard deviation of 0.52 meV, which is four spacings of the lower half of the modes. The modes have Bose–Einstein statistics, and the structure is frozen at every temperature. Anharmonicity, the long free paths of sound waves, any electrons' heat and a film's interfaces are left out.", "known_error": "It usually reads low, and it failed its check on changes. For about 35 chalcogenide glasses and films at room temperature, it gave a median of about 0.75 of the measured value, and 0.6 to 1.15 for eight in ten. Most bulk selenides read about 0.7, as did Ge₂Sb₂Te₅, the best-measured film, while one laboratory's films and two Te-rich glasses mostly read high. It followed the changes among bulk Ge–Ga–Se glasses, but among like tellurides it did worse than assuming none. Other temperatures are unchecked, and many such glasses soften or crystallise below 600 K.", "cautions": ["Some of these results are doubtful; see the notes after them."], "at_300_k_w_per_m_k": 0.146, "along_x_y_and_z_at_300_k_w_per_m_k": [0.192, 0.125, 0.122], "by_temperature_w_per_m_k": {"100 K": 0.128, "150 K": 0.138, "200 K": 0.142, "250 K": 0.145, "300 K": 0.146, "400 K": 0.148, "500 K": 0.149, "600 K": 0.149}, "notes_on_the_results": {"cautions": ["In this cell, some interpolated modes away from Γ are imaginary, and are left out."]}}, "dielectric_response": {"method": "Perturbation theory in r²SCAN+rVV10 by our DFT code, on one shifted k-point, with the ions' part from the harmonic modes at Γ. One soft mode can dominate that part in a cell.", "known_error": "These weren't checked against measurements, and defect levels in a quenched cell's gap can inflate them. In 99 chalcogenide cells the electronic constant was a median 6% above that of a method in VASP, and the static one 9%.", "electronic_dielectric_constant": 5.48, "static_dielectric_constant": 7.21, "mean_born_charges_e": {"Ge": 2.42, "P": 1.48, "S": -1.27, "Se": -0.64}}, "run_times": ["r²SCAN+rVV10 relaxation, perturbation theory with a field and Allen–Feldman sums in our DFT code (99 atoms): 851 s on 16 vCPUs (AMD EPYC)."]}